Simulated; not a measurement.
{"formula": "SmDy2ErN4", "space_group": "P2/m", "property": "refractive index and optical absorption", "method": {"name": "r²SCAN by independent particles, moved to HSE06's gap, without excitons, local fields, phonons or spin–orbit coupling", "program": "our DFT code", "known_error": "We have no test with 4f electrons held in the core, and in our tests on 54 other crystals with direct gaps over 1.2 eV, it missed the refractive index measured below the gap by 3% on average."}, "notes": ["The onsets share the error of HSE06's gap. In our tests on six semiconductors with 4f electrons in the core, HSE06's gap was narrower than the measured one, mostly an edge of absorption, by 0.35 eV on average and by up to 0.6.", "The remaining notes are on the crystal's structure and ground state.", "Sm, Dy and Er are calculated as trivalent, with their 4f electrons held in the core, so those moments and levels are left out. Their PAW files are pslibrary's, regenerated with an added f projector that was set by agreement with VASP.", "Sm's empty 4f level may really lie below the conduction band, and narrow the gap."], "caution": "The crystal's structure or ground state is in some doubt; see the notes after the results.", "values": {"refractive_index_at_long_wavelengths": 3.2, "electronic_permittivity": 10.3, "refractive_index_at_589_nm": 2.87, "refractive_index_at_589_nm_by_polarisation": {"at 31° from c": 2.87, "at 11° from a": 2.86, "along b": 2.87}, "birefringence_at_long_wavelengths": 0.01, "birefringence_at_589_nm": 0.012, "abbe_number": null, "onset_of_direct_absorption_at_1_per_μm_eV": 1.0, "onset_above_band_gap_eV": 0.21, "onset_of_direct_absorption_at_10_per_μm_eV": 1.23, "direct_absorption_at_589_nm_per_μm": 22, "efficiency_of_an_ideal_solar_cell_0.5_μm_thick_by_direct_absorption_percent": 23.3}, "structure": {"cell": {"a": 6.018, "b": 3.474, "c": 6.019, "beta": 109.47}, "sites": [["Sm", "1a", 0, 0, 0], ["Dy", "1e", 0.5, 0.5, 0], ["Dy", "1g", 0.5, 0, 0.5], ["Er", "1f", 0, 0.5, 0.5], ["N", "2m", 0.2505, 0, 0.7457], ["N", "2n", 0.2539, 0.5, 0.2559]], "relaxed_in": "r²SCAN", "starting_structure": "a calculated one from the Alexandria database"}, "ground_state": {"method": "r²SCAN", "program": "our DFT code", "energy_above_hull_meV_per_atom": 17, "magnetic_order_without_4f_moments": "none"}, "notes_on_the_results": {"notes": ["Every transition is moved up by 0.48 eV, which makes the least direct gap 0.79 eV, as in HSE06. That is also its band gap.", "The transition across r²SCAN's least direct gap, at Γ, is weak: its Kane energy 2|p|²/m is 0.15 eV, as a mean over polarisations. That is summed over the 3 transitions within about 0.03 eV of the lowest. The first transition at that point whose mean Kane energy is 1 eV or more lies 0.37 eV higher.", "The polarisations' onsets lie close together: their spread, from where one reaches 1 per μm to where all do, is 0.07 eV.", "Up to 8 eV, the mean ε₂, smoothed by 0.1 eV, has a peak of 6.8 at 1.5 eV.", "Light of 589 nm lies above the direct gap, so the index there is the real part of a complex one, which we haven't tested and which can change fast with the wavelength. The mean index doesn't rise from 656 nm to 486, where it is 2.98 and 2.69, so it has no Abbe number.", "Sunlight (AM1.5G) offers 55.0 mA/cm² above the band gap of 0.79 eV, of which a film 500 nm thick on a mirror, with no reflection at its front, absorbs 50.0. With only the radiative loss of a perfect absorber with that gap, a film's efficiency would be 23.3%. That is as uncertain as the absorption near the edge.", "The shift exceeds the gap that it corrects, so the strength of the absorption near the edge is uncertain. The 4f electrons of Sm, Dy and Er are held in the core, so every transition from or to them is missing, and the real crystal can absorb light below these onsets.", "The remaining notes are on the crystal's structure and ground state.", "In r²SCAN, a gap as narrow as this crystal's is often half the real one, or less."]}, "run_times": {"this_property": ["Our DFT code, HSE06 single point with band energies (8 atoms, 128 k-points, bands at 1 k-point): 2.3 min on 16 vCPUs (Intel Xeon).", "Our DFT code, r²SCAN single point with independent-particle optics (8 atoms, 250 k-points, 78 bands, k·p interpolation between the k-points): 1.8 min on 4 vCPUs (Intel Xeon).", "Our DFT code, r²SCAN single point with independent-particle optics (8 atoms, 250 k-points, 1 k-point for the optics, 30 empty bands): 36 s on 4 vCPUs (Intel Xeon).", "Together these used 46 vCPU-minutes."]}}